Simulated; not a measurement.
{"formula": "Pb2ZrTiO6", "space_group": "R3m", "property": "a dopant's or impurity's charge states, levels and formation energy", "of": {"defect": "W on Zr's site"}, "series": ["Guests on Zr's site in Pb2ZrTiO6 (R3m)", "W on Zr's site in different crystals"], "results": {"r²SCAN": {"method": {"name": "r²SCAN supercell at one k-point, searched from several starting structures in PBEsol, corrected for its size, and set against HSE06's band edges, with the energies of the states that are stable or nearly so from a larger supercell of 130 atoms", "program": "VASP 6.6.1 for the supercells and the alignment of the band edges, and our DFT code for the host's permittivities, gap in HSE06 and competing phases, with our own scripts for the search, the relaxations and the size correction", "known_error": "As it's run here, against 33 measured levels of 4d and 5d metals on a site (21 in Si or Ge), this method was 0.18 eV off on average, or 14% of the gap (35% at worst), and mostly too high, where guessing mid-gap is 26% off. Any that it didn't find in the gap (5) count as at its edge. That passed our mark. The tests of the method as it's run here weren't blind: the calculation, and our rules for which values count, were refined after results on those cases had been seen, though nothing was fitted to them. Formation energies were checked only for 8 interstitial 3d metals in Si, and were 0.43 eV (16%) from measured ones on average, and mostly too low.", "formation_energies": "They are VASP's, all lowered by 0.39 eV, which is our DFT code's difference from it on single points at a charge of +2, each with its own elements. That is because VASP's PAW files here are lighter. At a charge of 0 the shifted energy still lies about 0.17 eV below our DFT code's. The codes' difference can change with the guest's valence and bonds, so at another charge most of that shift may not apply."}, "values": {"host_band_gap_in_HSE06_eV": 3.88, "stable_charges": [2, 1, 0], "further_charges_may_be_stable": true, "transition_levels": [{"charges": "+2/+1", "above_valence_band_eV": 2.96, "below_conduction_band_eV": 0.92}, {"charges": "+1/0", "above_valence_band_eV": 3.11, "below_conduction_band_eV": 0.77}], "formation_energy_with_fermi_level_at_valence_band_top_eV": {"+2": -4.5, "+1": -1.55, "0": 1.56}, "formation_energy_with_fermi_level_in_mid_gap_eV": -0.63, "growth_for_these_energies": {"favours_the_defect": "most", "chemical_potentials_from_elements_at_0_K_eV": {"W": -2.56, "Zr": -6.26}, "in_equilibrium_with": ["the phases into which the crystal would decompose, in its place", "elemental Pb", "solid PbO from the Materials Project", "solid Pb₅WO₈ from OQMD", "solid ZrO₂ from the Materials Project"]}, "unpaired_electrons": {"+2": 0, "+1": 1, "0": null}}, "bader_charges": {"method": "Bader's partition of r²SCAN's density in our DFT code, on VASP's structures and spins, in units of e. They are usually much smaller than formal charges.", "by_the_cell's_charge": {"+2": {"guest": 3.11, "atom_that_it_replaces": 2.64, "nearest_neighbours": [{"element": "O", "count": 6, "mean_charge": -1.21, "in_the_perfect_crystal": -1.3}]}, "+1": {"guest": 2.85, "atom_that_it_replaces": 2.64, "nearest_neighbours": [{"element": "O", "count": 6, "mean_charge": -1.24, "in_the_perfect_crystal": -1.3}]}, "0": {"guest": 2.64, "atom_that_it_replaces": 2.64, "nearest_neighbours": [{"element": "O", "count": 6, "mean_charge": -1.26, "in_the_perfect_crystal": -1.3}]}}}, "second_code": {"method": "Our DFT code repeated the stable states in r²SCAN as single points on VASP's structures and spins, with its own PAW files and its own energies of the elements. It then searched each for a lower electronic state, with the spin free and the atoms held. The structures, the band edges, any change in a larger supercell and any hydrogen-like estimate are taken from the first calculation, so those aren't checked.", "levels_above_valence_band": {"(+2/+1)": {"VASP_eV": 2.96, "dft_eV": 3.05, "difference_as_percent_of_the_gap": 2.4}, "(+1/0)": {"VASP_eV": 3.11, "dft_eV": 3.19, "difference_as_percent_of_the_gap": 1.9}}, "formation_energy_from_the_elements_in_mid_gap": {"dft_eV": 3.07, "difference_as_percent": -11.2}, "search_by_charge": {"+2": "It found no state more than 0.05 eV lower.", "+1": "It found no state more than 0.05 eV lower.", "0": "It found no state more than 0.05 eV lower."}}, "g0w0": {"method": "Our DFT code ran G₀W₀ from r²SCAN, without spin–orbit coupling, on the host's own cell, with a k-mesh of 4×4×4, and on the defect's closed shells, with the supercell's 60 sites and one k-point. A closed shell's quasiparticle gives the level with the atoms held, and our own code corrects that for the cell's size, taking its charge as a point. VASP's energy of the relaxation that follows is added where an electron leaves, and subtracted where one arrives. A level that takes several electrons at once is the mean of its steps. These levels weren't converged in the cell's size or checked against measurements, and a d or f level can depend strongly on the functional from which G₀W₀ starts.", "host's_gap_eV": 4.11, "levels": {"(+2/+1)": {"r²SCAN's_level_as_percent_of_HSE06's_gap": 76, "G₀W₀'s_level_above_its_valence_band_eV": 3.32, "as_percent_of_its_gap": 81, "steps": [{"from_charge": 2, "to_charge": 1, "G₀W₀'s_level_with_the_atoms_held_eV": 3.92, "r²SCAN's_relaxation_energy_eV": 0.55, "change_in_a_larger_supercell_eV": -0.05}]}}}}, "HSE06": {"method": {"name": "HSE06 supercell at one k-point, with the atoms relaxed from where r²SCAN left them after a search in PBEsol, and corrected for its size, with r²SCAN's changes of energy in a larger supercell of 130 atoms", "program": "Our DFT code, after the semilocal runs in VASP 6.6.1, with our own scripts for the search, the relaxations and the size correction", "known_error": "As it's run here, against 33 measured levels of 4d and 5d metals on a site (21 in Si or Ge), this method was 0.12 eV off on average, or 10% of the gap (32% at worst), and mostly too high, where guessing mid-gap is 26% off. Any that it didn't find in the gap (6) count as at its edge. That passed our mark. The tests of the method as it's run here weren't blind: the calculation, and our rules for which values count, were refined after results on those cases had been seen, though nothing was fitted to them."}, "values": {"host_band_gap_eV": 3.92, "stable_charges": [2, 1, 0], "further_charges_may_be_stable": true, "transition_levels": [{"charges": "+2/+1", "above_valence_band_eV": 3.02, "below_conduction_band_eV": 0.9}, {"charges": "+1/0", "above_valence_band_eV": 3.29, "below_conduction_band_eV": 0.63}], "capture_of_a_carrier": {"charge_before": 1, "captures": "hole", "zero_phonon_line_eV": 3.02, "relaxation_energy_eV": 1.05, "mean_phonon_energy_meV": 75, "huang_rhys_factor": null, "classical_barrier_to_nonradiative_capture_eV": 0.93, "emission_peak_if_radiative_eV": 1.97, "emission_width_at_300_K_eV": 0.7}}}, "DD-RSH-CAM": {"method": {"name": "DD-RSH-CAM supercell at one k-point, with the atoms relaxed from where r²SCAN left them after a search in PBEsol, and corrected for its size, with r²SCAN's changes of energy in a larger supercell of 130 atoms", "program": "Our DFT code, after the semilocal runs in VASP 6.6.1, with our own scripts for the search, the relaxations and the size correction", "known_error": "As it's run here, against 31 measured levels of 4d and 5d metals on a site (21 in Si or Ge), this method was 0.17 eV off on average, or 13% of the gap (32% at worst), and mostly too high, where guessing mid-gap is 25% off. Any that it didn't find in the gap (6) count as at its edge. That passed our mark. It gave no value for 2 more. The tests of the method as it's run here weren't blind: the calculation, and our rules for which values count, were refined after results on those cases had been seen, though nothing was fitted to them."}, "values": {"host_band_gap_eV": 4.42, "stable_charges": [2, 1, 0], "further_charges_may_be_stable": true, "transition_levels": [{"charges": "+2/+1", "above_valence_band_eV": 3.18, "below_conduction_band_eV": 1.23}, {"charges": "+1/0", "above_valence_band_eV": 3.46, "below_conduction_band_eV": 0.95}], "capture_of_a_carrier": {"charge_before": 1, "captures": "hole", "zero_phonon_line_eV": 3.18, "relaxation_energy_eV": 1.12, "mean_phonon_energy_meV": 76, "huang_rhys_factor": null, "classical_barrier_to_nonradiative_capture_eV": 0.95, "emission_peak_if_radiative_eV": 2.07, "emission_width_at_300_K_eV": 0.72}}}}, "formation_energy_from_the_elements_in_mid_gap": {"about": "The guest comes from its element at 0 K, and any atom that it replaces returns to its own, so no compound limits their chemical potentials. The Fermi level is in the middle of HSE06's gap, and each method has its own lowest charge there. The elements have r²SCAN's structures and magnetic orders in each method, but for weak moments and moves worth under 0.05 eV, and any change that r²SCAN found in a larger supercell is added in each. Unless it's noted otherwise, the r²SCAN and rev-vdW-DF2 values are VASP's, shifted by our DFT code's difference from it on single points in r²SCAN. The HSE06 value comes from the same code and supercells as its levels, with no dispersion forces. The rev-vdW-DF2 value comes from single points in VASP on r²SCAN's structures and spins, at each charge within 0.5 eV of the lowest in r²SCAN. HSE06's and rev-vdW-DF2's formation energies haven't been checked against measurements. HSE06's value rests on elemental W and Zr, and a hybrid is poorly suited to a metal with partly filled d bands. The shift of VASP's values is 0.39 eV downwards.", "r²SCAN": {"program": "VASP, shifted towards our DFT code", "charge": 2, "energy_eV": 3.07}, "HSE06": {"program": "our DFT code", "charge": 2, "energy_eV": 3.3, "by_charge_with_fermi_level_at_valence_band_top_eV": {"+2": -0.62, "+1": 2.4, "0": 5.69}}, "rev-vdW-DF2": {"program": "VASP, shifted towards our DFT code", "charge": 2, "energy_eV": 2.97}, "agreement": {"on_the_sign": "they agree", "spread_eV": 0.33, "spread_as_percent_of_the_mean_size": 11}}, "explaining_quantities": {"about": "These are for the first supercell, and the charges that came out stable, except those whose energy is only an estimate. Each functional relaxes from the last one's structure, and stops once it's predicted to gain under 8 meV more (16 in r²SCAN, after its first step), so distances may be a few hundredths of an Å off its own minimum, or still the last one's. One k-point can split bonds that should be equal, by as much as 6% for a soft centre in a narrow gap, and so a splitting of that size doesn't show a real distortion. A guest's move off its site may be false too. Orbitals are Kohn–Sham ones at the supercell's one k-point, which misses the band edges, and count from that functional's own valence-band top with no correction for the cell's charge, so they aren't transition levels. The nearest atoms needn't all be bonded.", "host_band_edges_on_r²SCAN's_structure_with_the_mean_potentials_aligned": {"r²SCAN": {"valence_band_top_eV": 0.0, "conduction_band_bottom_eV": 2.99}, "HSE06": {"valence_band_top_eV": -0.43, "conduction_band_bottom_eV": 3.45}}, "host_static_permittivity_in_r²SCAN_principal_values": [30.0, 177.4, 177.4], "r²SCAN": {"moments_and_shares": "within VASP's atomic spheres", "nearest_atoms_of_the_replaced_atom_Å": {"O": [2.02, 2.02, 2.02, 2.19, 2.19, 2.2]}, "by_charge": {"+2": {"nearest_atoms_Å": {"O": [1.83, 1.83, 1.83, 2.06, 2.07, 2.08]}, "guest_off_its_site_Å": 0.06, "largest_move_of_a_host_atom_Å": 0.23, "the_cell's_moment_μB": 0, "highest_filled_orbital": {"eV": -0.25, "percent_on_the_guest": 1}, "lowest_empty_orbital": {"eV": 2.88, "percent_on_the_guest": 34}}, "+1": {"nearest_atoms_Å": {"O": [1.8, 1.96, 1.97, 2.04, 2.05, 2.11]}, "guest_off_its_site_Å": 0.09, "largest_move_of_a_host_atom_Å": 0.29, "the_cell's_moment_μB": 1, "moment_on_the_guest_μB": 0.66, "highest_filled_orbital": {"eV": 2.2, "percent_on_the_guest": 57}, "lowest_empty_orbital": {"eV": 2.95, "percent_on_the_guest": 33}}, "0": {"is_settled": false, "nearest_atoms_Å": {"O": [1.91, 1.93, 2.04, 2.06, 2.07, 2.07]}, "guest_off_its_site_Å": 0.09, "largest_move_of_a_host_atom_Å": 0.28, "the_cell's_moment_μB": 2, "moment_on_the_guest_μB": 1.17, "highest_filled_orbital": {"eV": 2.42, "percent_on_the_guest": 51}, "lowest_empty_orbital": {"eV": 3.04, "percent_on_the_guest": 28}}}}, "HSE06": {"moments_and_shares": "Hirshfeld's and Voronoi's, in our DFT code", "nearest_atoms_of_the_replaced_atom_Å": {"O": [2.0, 2.01, 2.01, 2.21, 2.21, 2.22]}, "by_charge": {"+2": {"nearest_atoms_Å": {"O": [1.81, 1.81, 1.81, 2.07, 2.08, 2.09]}, "guest_off_its_site_Å": 0.09, "largest_move_of_a_host_atom_Å": 0.25, "the_cell's_moment_μB": 0, "highest_filled_orbital": {"eV": -0.24, "percent_on_the_guest": 0}, "lowest_empty_orbital": {"eV": 3.86, "percent_on_the_guest": 28}}, "+1": {"nearest_atoms_Å": {"O": [1.78, 1.95, 1.96, 2.08, 2.08, 2.12]}, "guest_off_its_site_Å": 0.11, "largest_move_of_a_host_atom_Å": 0.3, "the_cell's_moment_μB": 1, "moment_on_the_guest_μB": 0.69, "highest_filled_orbital": {"eV": 2.16, "percent_on_the_guest": 51}, "lowest_empty_orbital": {"eV": 4.0, "percent_on_the_guest": 24}}, "0": {"nearest_atoms_Å": {"O": [1.92, 1.93, 2.08, 2.1, 2.1, 2.1]}, "guest_off_its_site_Å": 0.11, "largest_move_of_a_host_atom_Å": 0.29, "the_cell's_moment_μB": 2, "moment_on_the_guest_μB": 1.33, "highest_filled_orbital": {"eV": 2.46, "percent_on_the_guest": 51}, "lowest_empty_orbital": {"eV": 4.04, "percent_on_the_guest": 7}}}}, "DD-RSH-CAM": {"moments_and_shares": "Hirshfeld's and Voronoi's, in our DFT code", "nearest_atoms_of_the_replaced_atom_Å": {"O": [2.0, 2.0, 2.01, 2.22, 2.22, 2.23]}, "by_charge": {"+2": {"nearest_atoms_Å": {"O": [1.8, 1.81, 1.81, 2.08, 2.09, 2.1]}, "guest_off_its_site_Å": 0.11, "largest_move_of_a_host_atom_Å": 0.27, "the_cell's_moment_μB": 0, "highest_filled_orbital": {"eV": -0.23, "percent_on_the_guest": 0}, "lowest_empty_orbital": {"eV": 4.34, "percent_on_the_guest": 39}}, "+1": {"nearest_atoms_Å": {"O": [1.77, 1.93, 1.95, 2.09, 2.09, 2.12]}, "guest_off_its_site_Å": 0.12, "largest_move_of_a_host_atom_Å": 0.31, "the_cell's_moment_μB": 1, "moment_on_the_guest_μB": 0.73, "highest_filled_orbital": {"eV": 1.99, "percent_on_the_guest": 52}, "lowest_empty_orbital": {"eV": 4.61, "percent_on_the_guest": 30}}, "0": {"nearest_atoms_Å": {"O": [1.93, 1.94, 2.1, 2.11, 2.11, 2.12]}, "guest_off_its_site_Å": 0.14, "largest_move_of_a_host_atom_Å": 0.32, "the_cell's_moment_μB": 2, "moment_on_the_guest_μB": 1.44, "highest_filled_orbital": {"eV": 2.18, "percent_on_the_guest": 55}, "lowest_empty_orbital": {"eV": 4.65, "percent_on_the_guest": 35}}}}}, "structure": {"host": {"relaxed_in": "r²SCAN", "relaxed_by": "our DFT code", "cell": {"a": 5.734, "c": 14.243}, "sites": [["Pb", "3a", 0, 0, 0], ["Pb", "3a", 0, 0, 0.4975], ["Zr", "3a", 0, 0, 0.7297], ["Ti", "3a", 0, 0, 0.2297], ["O", "9b", 0.1667, 0.8333, 0.2936], ["O", "9b", 0.1768, 0.8232, 0.7988]], "starting_structure": "a calculated one from the Materials Project"}, "defect_in_r²SCAN": {"supercell_vectors_Å": [[5.734, -6.621, -4.748], [-2.867, 8.276, -4.748], [5.734, 6.621, 4.748]], "the_16_nearest_atoms_from_the_guest_by_charge_Å": {"+2": [["O", 1.36, -0.79, 0.93], ["O", -0.01, 1.58, 0.92], ["O", -1.37, -0.79, 0.92], ["O", -0.01, -1.56, -1.35], ["O", 1.37, 0.79, -1.34], ["O", -1.38, 0.8, -1.34], ["Pb", 0.02, 0.03, -3.3], ["Pb", -2.9, -1.67, -0.9], ["Pb", 2.92, -1.65, -0.91], ["Pb", -0.02, 3.35, -0.92], ["Pb", -0.01, -3.36, 1.48], ["Pb", -2.9, 1.71, 1.48], ["Pb", 2.92, 1.69, 1.49], ["Pb", -0.02, 0.0, 3.86], ["Ti", 0.0, -3.27, -2.31], ["Ti", -2.85, 1.64, -2.31]], "+1": [["O", -1.27, -0.77, 1.01], ["O", 0.18, 1.68, 0.99], ["O", 1.54, -0.72, 0.99], ["O", 0.11, -1.57, -1.3], ["O", -1.37, 0.88, -1.24], ["O", 1.41, 0.83, -1.33], ["Pb", 0.23, -0.07, -3.32], ["Pb", 2.83, -1.64, -0.87], ["Pb", 0.1, 3.28, -0.87], ["Pb", 2.7, 1.66, 1.44], ["Pb", -3.0, -1.66, -0.94], ["Pb", -0.08, -3.34, 1.48], ["Pb", -2.94, 1.67, 1.47], ["Pb", -0.1, 0.05, 3.83], ["Ti", -2.76, 1.65, -2.28], ["Ti", -0.02, -3.27, -2.29]], "0, not settled": [["O", 1.32, -0.93, 1.03], ["O", -0.08, 1.62, 1.04], ["O", -1.5, -0.84, 1.1], ["O", 1.46, 0.81, -1.21], ["O", -0.09, -1.61, -1.3], ["O", -1.41, 0.78, -1.29], ["Pb", -0.19, -0.06, -3.32], ["Pb", -2.83, -1.63, -0.86], ["Pb", -0.07, 3.31, -0.85], ["Pb", 2.92, -1.62, -0.86], ["Pb", 0.16, -3.22, 1.48], ["Pb", -2.74, 1.75, 1.48], ["Pb", 2.95, 1.64, 1.48], ["Pb", 0.13, 0.06, 3.88], ["Ti", 2.79, 1.62, -2.28], ["Ti", -2.78, -1.61, 2.4]]}}}, "notes": {"on all the methods": ["Charges from +2 to 0 were calculated, in a supercell of 60 atoms whose images lie 10.0 Å apart. There, at one mean-value k-point, away from Γ, VASP relaxed 43 defect structures with PBEsol, and then, with r²SCAN, the best at each charge that the defect held. A relaxation stops, often at its first step in the second functional, once it is predicted to gain under 4 meV more in the first or 8 meV in the second (16 after its first step), and that gain is counted. One that runs out of steps may have up to 50 meV left. The size correction (after Kumagai and Oba) uses a static permittivity of 30 to 177 by axis. Of the structures in PBEsol, 28 began from random distortions, at charges of +2, +1 and 0. Where PBEsol left other forms near the best there, the lowest few were relaxed in r²SCAN too. That stage found no clearly lower state that is counted. Since the first supercell's size can decide between close structures, one more of them, at a charge of +2, was relaxed in r²SCAN in a larger one too. No clearly lower state came of that.", "Only the nearest neighbours are listed, so longer bonds may be left out.", "Every value leaves out spin–orbit coupling, which in r²SCAN narrows the host's gap by 0.03 eV (1%). It is strong in the 5d shell of W, so any level or spin that involves that shell is less sure.", "The host was relaxed with its symmetry kept. On a coarser k-mesh that both codes took, VASP's gap with the supercell's PAW files differs from our DFT code's in HSE06 by −0.056 eV (−1.4%), and in DD-RSH-CAM by +0.013 eV (+0.3%). The conduction-band bottom is set by our DFT code's gap, so depths below it from VASP's cells would change by as much against VASP's own.", "DD-RSH-CAM's share of exact exchange comes from the electronic permittivity in r²SCAN, and wasn't made self-consistent. Fitted to the screening in the random-phase approximation on r²SCAN's bands, its inverse range is 1.40 Å⁻¹.", "The search can still miss a lower structure. In 91 settled defects of a random sample, twelve further random starting structures at each charge that they held lowered the least energy at some Fermi level by over 0.1 eV in 11, in r²SCAN's first supercell. The median of those falls was 0.4 eV (17% of the gap), and the largest 1.9 eV. Counting unstable charges too, 27 of 424 states fell by over 0.1 eV. This record's values include no such further random structures.", "To scale any error here, 0.1 eV is 2.6% of this crystal's gap in HSE06. The tests and other runs of ours that the methods' notes cite mostly used earlier builds of the programs."], "on r²SCAN": ["Aligned by the mean electrostatic potential, HSE06's valence-band top lies 0.43 eV below r²SCAN's, and its conduction-band bottom 0.46 eV above r²SCAN's, whose gap is 2.99 eV with the supercell's settings. Unless it is said below, a deep level stays put while those edges move, so its depth changes by that edge's shift.", "With r²SCAN, VASP also relaxed the states that are stable or nearly so in a larger supercell, of 130 atoms whose images lie 12.8 Å apart, and corrected them likewise. That changed their energies by +0.08 eV at +2, +0.03 eV at +1 and +0.02 eV at 0. The results include those changes, while the structures and the relaxation that follows a capture are the first cell's. Any other charge takes the change of the nearest one that was repeated. Counting from the valence-band top, the first cell alone gave (+2/+1) at 3.01 eV; (+1/0) at 3.12 eV.", "At a charge of +1, with one unpaired electron and 64% of the atoms' spin on one W, it has 6 O at 1.80 to 2.11 Å, where Zr had 6 O at 2.01 to 2.21 Å. At a charge of 0, with two unpaired electrons and 59% of the atoms' spin on one W, it has 6 O at 1.91 to 2.07 Å, where Zr had 6 O at 2.01 to 2.21 Å.", "These energies put the crystal 31 meV per atom above its competing phases of other formulas, so it is taken as level with them, which narrows the chemical potentials' range or fixes them.", "Of that relaxation, 0.35 eV is the correction for the cell's size, mostly for the ions' polarisation beyond it. The motion and its forces are only those within the cell. By the forces that set off that motion, the phonons' mean energy is 69 meV. That makes the band 0.58 eV wide at half its height in the cold, and 0.62 eV at 300 K. The two states' parabolas cross 1.2 eV up, which is the classical barrier to capture without light. Any error in HSE06's gap passes into these energies. Stiff modes rule the phonons' mean energy, and far softer ones the atoms' motion, so that Huang–Rhys factor can't be trusted. This isn't the light of a transition within W's own d or f shells, which wasn't calculated. In our tests of an earlier version of this method in GaN, emission peaks were 0.15 to 0.9 eV too low, or 4 to 26% of its gap.", "Where W has a partly filled d or f shell, its levels are less sure, since r²SCAN misplaces such a shell. The spin isn't settled, since in the first supercell, with no unpaired electrons the charge of 0 lies only about 0.13 eV higher than with two. No run was made at a negative charge, since the search stops where PBEsol shows no level of the defect's own for more electrons, so such a state isn't ruled out.", "O₂ is taken as no richer than at 1000 K and 1 bar, and all else is at 0 K. With the Fermi level less than 2.25 eV above the valence-band top its energy is below zero, so it would form until it had pushed the Fermi level back.", "The charge +1 is stable by only 0.07 eV, which is within this method's error, so it may not be stable at all. In such a compound of Pb and Ti, HSE06's gap may be too wide as well as too narrow, and the levels' depths err with it. The edges' error also passes into the formation energies of charged states, and of those with a shallow or localised carrier.", "The chemical potentials rest on energies at 0 K in r²SCAN, by our DFT code, of the elements, the host and any competing phases, each relaxed within its symmetry and searched for lower magnetic states in small cells. Those phases were picked from lists of known and predicted crystals by earlier calculations and learned potentials' estimates, so one may have been missed. Unmeasured cells that seem to be only the host with a little of the guest weren't counted.", "The potentials depend on a compound of which our lists have no measured structure. If it isn't really so stable, the defect would usually cost less."], "on HSE06": ["Our DFT code then relaxed the perfect cell and four of the defect's structures in HSE06, on the same lattice. The perfect cell's atoms moved by up to 0.04 Å, which gained 0.07 eV, and the defect's structures were given the same moves beforehand. The valence-band top and the gap of 3.92 eV are HSE06's by our DFT code for the crystal's own cell, whose atoms were relaxed likewise, but on a k-mesh and with its symmetry kept. That widened the gap by 0.04 eV.", "At each structure's end our DFT code searched for a lower electronic state, with the net spin free. The atoms were held in that search, so it can miss a state that is lower only once they have moved. For the states that count it found none more than 0.03 eV lower.", "With r²SCAN, VASP also relaxed the states that are stable or nearly so in a larger supercell, of 130 atoms whose images lie 12.8 Å apart, and corrected them likewise. That changed their energies by +0.08 eV at +2, +0.03 eV at +1 and +0.02 eV at 0. HSE06 wasn't run in that cell, and its energies at those charges are given the same changes. Any other charge takes the change of the nearest one that was repeated.", "As the Fermi level rises through the gap, the defect's charge goes from +2 to +1, then 0. (+2/+1) lies 3.02 eV above the valence-band top and 0.90 eV below the conduction-band bottom. (+1/0) lies 3.29 eV above the valence-band top and 0.63 eV below the conduction-band bottom. No negative state was found to be stable in the gap.", "At a charge of +2, it has 6 O at 1.81 to 2.09 Å, where Zr had 6 O at 2.00 to 2.23 Å. At a charge of +1, with one unpaired electron and 66% of the atoms' spin on one W, it has 6 O at 1.78 to 2.12 Å, where Zr had 6 O at 2.00 to 2.23 Å. At a charge of 0, with two unpaired electrons and 66% of the atoms' spin on one W, it has 6 O at 1.92 to 2.10 Å, where Zr had 6 O at 2.00 to 2.23 Å.", "The defect's own relaxation in HSE06 gained 0.02 eV at +2, 0.04 eV at +1 and 0.11 eV at 0.", "At a charge of +1 the defect can capture a hole from the valence-band top, which frees 3.02 eV. The atoms then move, by 8.5 amu^½ Å in mass-weighted distance, and give 1.05 eV to phonons, so the emission peaks at 1.97 eV. Of that relaxation, 0.36 eV is the correction for the cell's size, mostly for the ions' polarisation beyond it. The motion and its forces are only those within the cell. By the forces that set off that motion, the phonons' mean energy is 75 meV. That makes the band 0.66 eV wide at half its height in the cold, and 0.70 eV at 300 K. The two states' parabolas cross 0.93 eV up, which is the classical barrier to capture without light. Any error in HSE06's gap passes into these energies. Stiff modes rule the phonons' mean energy, and far softer ones the atoms' motion, so that Huang–Rhys factor can't be trusted. This isn't the light of a transition within W's own d or f shells, which wasn't calculated. This hybrid's light, as it's calculated here, wasn't checked against measurement.", "Where W has a partly filled d or f shell, its levels are less sure, since its starting structures and spins come from semilocal functionals, and a hybrid too can misplace such a shell. No run was made at a negative charge, since the search stops where PBEsol shows no level of the defect's own for more electrons, so such a state isn't ruled out.", "In such a compound of Pb and Ti, HSE06's gap may be too wide as well as too narrow, and the levels' depths err with it."], "on DD-RSH-CAM": ["Our DFT code then relaxed the perfect cell and four of the defect's structures in DD-RSH-CAM, on the same lattice. The perfect cell's atoms moved by up to 0.06 Å, which gained 0.17 eV, and the defect's structures were given the same moves beforehand. The valence-band top and the gap of 4.42 eV are DD-RSH-CAM's by our DFT code for the crystal's own cell, whose atoms were relaxed likewise, but on a k-mesh and with its symmetry kept. That widened the gap by 0.05 eV. DD-RSH-CAM's share of exact exchange falls from 100% at short range to 16% at long range, which is the inverse of the crystal's electronic permittivity, and is half way between at 0.3 Å. Where a band edge is made of d levels whose shell isn't full, DD-RSH-CAM's gap can be far too wide: by 1 to 3 eV in the monoxides from MnO to NiO (Liu et al., 2020, J. Phys.: Condens. Matter 32, 015502). In our tests it is 0.7 eV too wide in TiO₂, whose shell is empty, and in LiCoO₂, whose cobalt has no moment, it is 6.5 eV where HSE06 gives 4.2.", "At each structure's end our DFT code searched for a lower electronic state, with the net spin free. The atoms were held in that search, so it can miss a state that is lower only once they have moved. For the states that count it found none more than 0.03 eV lower.", "With r²SCAN, VASP also relaxed the states that are stable or nearly so in a larger supercell, of 130 atoms whose images lie 12.8 Å apart, and corrected them likewise. That changed their energies by +0.08 eV at +2, +0.03 eV at +1 and +0.02 eV at 0. DD-RSH-CAM wasn't run in that cell, and its energies at those charges are given the same changes. Any other charge takes the change of the nearest one that was repeated.", "No negative state was found to be stable in the gap.", "That puts (+2/+1) 0.92 eV and (+1/0) 0.77 eV below HSE06's conduction-band bottom.", "At a charge of +2, it has 6 O at 1.80 to 2.10 Å, where Zr had 6 O at 1.99 to 2.24 Å. At a charge of +1, with one unpaired electron and 69% of the atoms' spin on one W, it has 6 O at 1.77 to 2.12 Å, where Zr had 6 O at 1.99 to 2.24 Å. At a charge of 0, with two unpaired electrons and 72% of the atoms' spin on one W, it has 6 O at 1.93 to 2.12 Å, where Zr had 6 O at 1.99 to 2.24 Å.", "The defect's own relaxation in DD-RSH-CAM gained 0.06 eV at +2, 0.09 eV at +1 and 0.22 eV at 0.", "At a charge of +1 the defect can capture a hole from the valence-band top, which frees 3.18 eV. The atoms then move, by 8.6 amu^½ Å in mass-weighted distance, and give 1.12 eV to phonons, so the emission peaks at 2.07 eV. Of that relaxation, 0.36 eV is the correction for the cell's size, mostly for the ions' polarisation beyond it. The motion and its forces are only those within the cell. By the forces that set off that motion, the phonons' mean energy is 76 meV. That makes the band 0.68 eV wide at half its height in the cold, and 0.72 eV at 300 K. The two states' parabolas cross 0.95 eV up, which is the classical barrier to capture without light. Any error in DD-RSH-CAM's gap passes into these energies. Stiff modes rule the phonons' mean energy, and far softer ones the atoms' motion, so that Huang–Rhys factor can't be trusted. This isn't the light of a transition within W's own d or f shells, which wasn't calculated. This hybrid's light, as it's calculated here, wasn't checked against measurement.", "Where W has a partly filled d or f shell, its levels are less sure, since its starting structures and spins come from semilocal functionals, and a hybrid too can misplace such a shell. No run was made at a negative charge, since the search stops where PBEsol shows no level of the defect's own for more electrons, so such a state isn't ruled out."]}, "run_times": ["HSE06 single point, with a search for lower states, in our DFT code, 2 runs (60 atoms): 156 to 232 s each on 8 vCPUs (AMD EPYC, Intel Xeon).", "HSE06 relaxation, with a search for lower states, in our DFT code, 5 runs (60 atoms): 218 to 1,400 s each on 8 vCPUs (AMD EPYC, Intel Xeon).", "HSE06 band edges of the host in our DFT code (10 atoms): 26 s on 16 vCPUs (AMD EPYC).", "HSE06 relaxation of the host's own cell in our DFT code (10 atoms): 149 s on 8 vCPUs (Intel Xeon).", "HSE06 band edges of the host in our DFT code (10 atoms): 80 s on 8 vCPUs (Intel Xeon).", "DD-RSH-CAM single point, with a search for lower states, in our DFT code, 2 runs (60 atoms): 334 to 562 s each on 8 vCPUs (AMD EPYC, Intel Xeon).", "DD-RSH-CAM relaxation, with a search for lower states, in our DFT code, 5 runs (60 atoms): 348 to 3,391 s each on 8 vCPUs (AMD EPYC, Intel Xeon).", "DD-RSH-CAM band edges of the host in our DFT code (10 atoms): 46 s on 16 vCPUs (AMD EPYC).", "DD-RSH-CAM relaxation of the host's own cell in our DFT code (10 atoms): 126 s on 8 vCPUs (AMD EPYC).", "DD-RSH-CAM band edges of the host in our DFT code (10 atoms): 94 s on 8 vCPUs (AMD EPYC).", "HSE06 single point of a reference in our DFT code, 2 runs (1 to 2 atoms): 19 to 41 s each on 8 vCPUs (AMD EPYC).", "r²SCAN single point, with a search for lower states, in our DFT code, 4 runs (60 atoms): 42 to 86 s each on 8 vCPUs (AMD EPYC, Intel Xeon).", "r²SCAN single point of a reference in our DFT code, 2 runs (1 to 2 atoms): 4 to 8 s each on 8 vCPUs (AMD EPYC).", "G₀W₀ of the host in our DFT code (10 atoms): 34 s on 16 vCPUs (Intel Xeon).", "G₀W₀ of a doped supercell in our DFT code (60 atoms): 44 s on 16 vCPUs (AMD EPYC)."]}